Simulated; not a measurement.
{"formula": "CsSnSe3", "space_group": "P-1", "property": "surface energy and band edges", "of": {"face": "(1 0 0)", "termination": "Se, with CsSnSe at 0.64 Å beneath it as cut"}, "method": {"name": "r²SCAN+rVV10 on a slab, with HSE06 for the band edges that are marked so", "program": "dft", "known_error": "In our tests on ten faces, ionisation energies were on average 0.4 eV off in HSE06 and 0.8 in r²SCAN, and up to 1.1 and 1.7 too low (MgO), and seven faces' affinities 0.3 and 0.4 eV off on average, and up to 0.9 and 1.2; the surface energy is untested."}, "notes": ["The band edges are the crystal's own, and leave out the face's states in the gap.", "The cut breaks 7.0 Cs–Se (3.64 to 3.87 Å) and 3.5 Sn–Se (2.77 Å) bonds per nm², for the two new faces together.", "The slab is bare and stoichiometric. A learned potential (PET-OMat) chose its cut and starting positions, from which r²SCAN+rVV10 relaxed it, with its middle held. A reconstruction may have been missed.", "The values leave out spin–orbit coupling.", "The remaining notes are on the crystal's structure and ground state.", "The gap in r²SCAN+rVV10 is typically 20 to 30% too narrow, by our tests."], "values": {"surface_energy_J_per_m2": 0.27, "ionisation_energy_eV": 5.4, "electron_affinity_eV": 4.07, "ionisation_energy_hse06_eV": 5.73, "electron_affinity_hse06_eV": 3.84, "gap_at_face_eV": 1.19, "filled_surface_states_above_valence_top_eV": 0.14, "tensile_surface_stress_averaged_over_directions_N_per_m": 0.2, "outer_atoms_move_out_from_slab_middle_A": {"Se": -0.03}}, "structure": {"cell": {"a": 7.13, "b": 7.112, "c": 8.08, "alpha": 93.55, "beta": 115.83, "gamma": 109.27}, "sites": [["Cs", "2i", 0.231, 0.1892, 0.3693], ["Sn", "2i", 0.2236, 0.5143, 0.9271], ["Se", "2i", 0.1851, 0.6228, 0.6148], ["Se", "2i", 0.228, 0.6986, 0.2115], ["Se", "2i", 0.3358, 0.2091, 0.9476]], "relaxed_in": "r²SCAN+rVV10", "starting_structure": "a calculated one from the Materials Project", "slab": {"atoms": 40, "thickness_A": 23.6, "surface_cell": {"a": 8.08, "b": 7.11, "gamma": 86.4}}}, "ground_state": {"method": "r²SCAN+rVV10", "program": "dft", "energy_above_hull_meV_per_atom": 0, "magnetic_order": "none"}, "run_times": {"this_property": ["The learned potential PET-OMat, first guess at the structure, which DFT may not use (10 atoms): 8 s on 4 vCPUs (Intel Xeon).", "The learned potential PET-OMat, screening and relaxations of candidate slabs, 3 runs (at most 128 atoms): from 53 s (1 face) to 3.5 min (14 faces) on 16 vCPUs (AMD EPYC), summing to 5.8 min.", "r²SCAN+rVV10 relaxation in a fixed cell, 6 runs (cell with vacuum): from 35 s (40 atoms, 6 k-points, 4 steps) to 66 s (30 atoms, 6 k-points, 9 steps) on 16 vCPUs, summing to 5.2 min.", "r²SCAN+rVV10 single point, 9 runs (cell with vacuum): from 12 s (30 atoms, 6 k-points) to 57 s (50 atoms, 6 k-points) on 16 vCPUs, summing to 3.8 min.", "r²SCAN+rVV10 single point, 3 runs (10 atoms): from 6 s (36 k-points) to 8 s (45 k-points) on 4 vCPUs (AMD EPYC), summing to 20 s.", "r²SCAN+rVV10 single point with band energies, 3 runs (cell with vacuum): from 64 s (40 atoms, 9 k-points, bands at 20 k-points) to 2.3 min (50 atoms, 6 k-points, bands at 17 k-points) on 16 vCPUs (Intel Xeon), summing to 5.0 min.", "r²SCAN+rVV10 single point with band energies, 2 runs (10 atoms, bands at 1 k-point): 6 s (3×3×3 k-mesh) and 11 s (48 k-points) on 4 vCPUs (AMD EPYC).", "HSE06 single point with band energies (10 atoms, 48 k-points, bands at 1 k-point): 21 s on 32 vCPUs (Intel Xeon).", "HSE06 single point, 3 runs (30 atoms, 4 k-points, cell with vacuum): 39 s to 3.5 min each on 16 vCPUs, summing to 5.3 min.", "Together these used 6.9 vCPU-hours.", "These runs were for 3 cuts of its faces together."]}}